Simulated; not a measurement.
{"formula": "Ti3CN2", "space_group": "Immm", "property": "optical response and colour of a metal", "method": {"name": "r²SCAN", "program": "dft", "known_error": "In our tests on 21 metals, its reflectance near 633 nm missed the measured one by 4 percentage points in the median, but by 19 to 28 in copper, TiN and AuAl₂, and in an earlier test by 38 in VN."}, "notes": ["The spectrum is that of independent particles, without local fields or spin–orbit coupling. The free electrons' damping isn't calculated, but taken as 0.1 eV. The transitions between bands are smeared by 0.1 eV, and their lifetimes, which would smooth peaks and dips, are left out.", "A reflectance is a flat surface's at normal incidence, and the colour is that of its mirror reflection in daylight. They and ε are means over polarisations. The film is free-standing and has that mean ε, and the sunlight is AM1.5G. The sphere is far smaller than the wavelength, and a value for a range is a mean over photon energy. The dip is the lowest clear local minimum from 390 to 750 nm, and its place is only rough.", "The lowest plasmon is taken as the first energy at which ε₁ rises through zero with an ε₂ under 2, or under 5 if that zero is sharp. The strongest peak of energy loss can lie far higher. Over 8 eV ε₁ often grazes zero, so the plasmon can be many eV wide, and another zero could have counted. Its energy hasn't been tested against measurement."], "values": {"unscreened_plasma_energy_of_free_electrons_eV": 6.3, "least_unscreened_plasma_energy_over_polarisations_eV": 5.5, "polarisation_of_plasmon_and_onset": "along b", "lowest_plasmon_eV": 12.28, "interband_onset_eV": null, "reflectance_percent": {"450 nm": 29, "550 nm": 25, "633 nm": 29, "650 nm": 34}, "permittivity_at_633_nm": {"ε1": -0.04, "ε2": 4.3}, "dip_in_reflectance": {"wavelength_nm": 580, "reflectance_percent": 24}, "interband_ε2": {"0.5 eV": 35, "0.75 eV": 19, "1 eV": 8.3, "1.25 eV": 3.9, "1.5 eV": 2.8, "2 eV": 3.9, "3 eV": 7.6, "5 eV": 10}, "plasmonic_quality_−ε1/ε2_at_633_nm": 0.01, "colour_CIELAB": {"L*": 58, "a*": 4, "b*": -5, "C*": 6}, "sunlight_absorbed_by_an_opaque_piece_percent": 41, "daylight_through_a_10_nm_film_percent": 59, "width_of_hyperbolic_range_eV": 0.0, "absorption_of_a_small_sphere_in_water_um2_per_um3": {"400 to 700 nm": 21, "700 to 1350 nm": 11}, "mean_interband_ε2_from_800_to_2500_nm": 11}, "structure": {"cell": {"a": 3.014, "b": 4.256, "c": 9.058}, "sites": [["Ti", "2a", 0, 0, 0], ["Ti", "4i", 0, 0, 0.336], ["C", "2d", 0.5, 0, 0.5], ["N", "4j", 0.5, 0, 0.1659]], "relaxed_in": "r²SCAN", "starting_structure": "a calculated one from the Alexandria database"}, "ground_state": {"method": "r²SCAN", "program": "dft", "energy_above_hull_meV_per_atom": 0, "magnetic_order": "none"}, "notes_on_the_results": {"notes": ["The free electrons' plasma energy is 6.30 eV (6.4 along a, 6.9 along b and 5.5 along c). The plasmon is given for light polarised along b, where the crystal conducts best. That polarisation's ε₁ first rises through zero at 1.97 eV, but with an ε₂ of 4.1 that is too damped to count as a plasmon. With such a loss a zero counts only if its width is under a fifth of its energy, and this one's width is 0.53 eV. The lowest zero that is sharp, or has little loss, is the plasmon at 12.28 eV.", "Up to 8 eV, the mean ε₂ of the transitions between bands has a local peak of 11 at 3.9 eV. For light polarised along b, the ε₂ of the transitions between bands is already over 1 at 0.3 eV, the lowest energy that is looked at, so no onset is given. A clear window, in which it stays under 1 just above the plasmon, is looked for only where the plasmon lies under 5 eV.", "At 633 nm, by axis, ε is −0.37 + 3.7i along a, −0.24 + 4.0i along b and 0.50 + 5.2i along c.", "Between 0.5 and 5 eV, a small sphere of it in water absorbs with its most prominent peak at 1.77 eV, where its cross-section for each volume is 50 μm² per μm³ and ε is −3.8 + 3.4i for the polarisation that absorbs most. The sphere's plasmon needs ε₁ near −3.5 and a small ε₂.", "From 5.93 eV to 7.09 eV, ε₁ is negative for one polarisation and positive for another, and that is the widest of several such stretches. But to count as hyperbolic it has to be larger in size than ε₂ in both, and no such range is 0.05 eV wide. Within that stretch it comes nearest at 6.16 eV, where ε is −0.70 + 8.6i along a, 0.81 + 9.5i along b and −0.97 + 10i along c."]}, "run_times": {"this_property": ["r²SCAN single point with independent-particle optics (6 atoms, 1,080 k-points, 36 empty bands): 20 min on 4 vCPUs (Intel Xeon)."]}}